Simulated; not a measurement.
{"subject": "A step of wet etching: the B–N bond of B(NH₂)₂–NHB(NH₂)₂, attacked in water by HF, with 3 further water molecules", "context": "The cluster is a free molecule that stands for one site of boron nitride, with no lattice to hold it. The etchant is met in dilute HF. Clusters and etchants are crossed systematically, so this needn't be a workable etch, and one step's rate isn't a film's etch rate.", "cluster_smiles": "NB(N)[NH:2][B:1](N)N", "etchant_smiles": "[FH:3]", "numbered_atoms": "1 is the centre, 2 leaves it, and 3 or an atom like it attacks. Protons on N, O, S and halogens are free to move, so the names are of the starting forms.", "total_charge": 0, "method": {"search": "A learned potential (OrbMol-v2), with a correction for the solvent that we fitted to DFT, searched at random for the complexes, intermediates and saddles, with protons passing directly or by way of the other molecules. It kept only paths on which the named etchant breaks the named bond, though a water may bind the centre too, and which leave the cluster's other bonds whole. So an attack by another of the molecules, on another bond or on a capping group may be faster. Most of that search ran on a quicker network that we taught to copy the potential, which then refined the lowest. All structures are closed shells, so no path by way of radicals, or of the solid's own electrons and holes, was searched.", "structures_and_vibrations": "B3LYP-D4 in PySCF, in a C-PCM continuum of water with SMD's radii (but at least 2 Å for metals), then converged the lowest candidates, followed each saddle downhill to both its ends by relaxations in short steps, and gave the vibrations, by differences of its forces. Its basis is def2-SVP on H to F, and def2-TZVP on heavier atoms without the main groups' f functions, with diffuse functions on N, chalcogens and halogens. Every structure, vibration and energy here is from DFT or beyond. ", "energies": "Final energies are single points by PySCF, in the def2-TZVPD basis with density fitting, in SMD's continuum of water at 25 °C, with SMD18's radii for Br and I and at least 2 Å for each metal. Elements past Kr have def2's scalar-relativistic core potentials, and there is no other relativity, no spin–orbit coupling and no counterpoise correction. The second continuum is C-PCM, with 1.2 times the van der Waals radii (1.32 Å for H, and at least 2.4 Å for metals) and no surface tensions. The values in a vacuum are on the same structures. There most ions with two or more negative charges don't bind their last electrons, which only the basis holds in. CCSD(T) is a composite estimate of its basis limit in a vacuum, with ωB97M-V's solvation energy added: Hartree–Fock in quadruple zeta, MP2's correlation extrapolated from triple and quadruple zeta (both by PySCF), and Psi4's DLPNO-CCSD(T) less its local MP2 in triple zeta, with its normal cut-offs, but for a tight one on pairs and looser ones on triples. The bases are jun-cc-pV(n+d)Z for H, B to F and Al to Cl, cc-pwCVnZ for the d block, and aug-cc-pwCVnZ less its highest diffuse shell for the heavier p block, with core potentials from Cu on. The d block's outer cores and the heavier p block's d shells are correlated, and other cores are frozen. On 14 small reactions of ours, the local approximation was 0.014 eV (0.6% of their mean size) from canonical CCSD(T) on average, and at most 0.04 eV (3%), and bound every complex a little too weakly.", "charges_and_bond_orders": "Charges, Wiberg's bond orders (both in intrinsic atomic orbitals) and frontier levels are ωB97M-V's in SMD. Atoms are numbered by their lines in that point's own structure, and angles are in degrees.", "free_energies": "A free energy adds to each method's energy the zero-point and thermal terms of a rigid rotor and harmonic oscillator, with Grimme's free-rotor entropy for soft modes, at 1 mol/L. Each state is the lowest arrangement that was found for it, with no symmetry number or entropy of conformers, so values are for one bond. Changes of conformer and of hydrogen bonds, the moves of protons away from an intermediate's centre or within the reactants' and products' complexes, and a metal's uptake of water are all taken to be fast.", "barriers_and_rates": "The barrier is the largest rise in free energy along the path, from the separate reactants, their complex, or any intermediate that is reached before that rise's top. B3LYP-D4, with estimated thermal terms, judges which minima off the path are so reached. But where such a minimum seemed deep enough to raise the barrier, and its way in lay within about 30 kJ/mol of that top, ωB97M-V at 25 °C settles it for all methods. Every method's barrier is along the path that is lowest by ωB97M-V, which needn't be its own lowest. Rates are Eyring's, with no tunnelling or recrossing. The continuum is that of pure water at 25 °C at every temperature, which is a rough stand-in for a hot or concentrated bath, and its own entropy is counted in the energy. Bringing molecules together costs a gas's entropy here, so a barrier from the separate reactants probably grows too fast with temperature, by roughly 15 kJ/mol in 100 K, and these rates give no reliable activation energy."}, "known_errors": "These calculations missed their check against measurements, in every method. On 31 measured rates of molecules in water, ωB97M-V's barriers are 13 kJ/mol (17%) off on average, which is over a hundredfold in rate. It orders 49 of 53 clearly different pairs of molecules' rates rightly, but its differences are about as far off as the measured ones are large. Against 19 etch rates of Si, Ge and their compounds, each taken as one site's barrier, it's 27 kJ/mol (30%) off, and orders only 16 of 21 clear pairs rightly, so it doesn't predict selectivities. Its 22 activation energies are 30 kJ/mol (51%) too low on average. No molecule tested an oxidation, fluoride's attack on Si, or any bond of Si or Ge but Si–O, and nothing tested HfO₂, ZrO₂, a low-k film or any III–V compound but AlN. In our own tests, three new searches in place of the one, with an earlier and less thorough way of following them up, moved 102 barriers by 4 kJ/mol (6%) on average, 13 of them by over 10, and by at most 26. Converging and vibrating the structures again in a triple-zeta basis on every atom moved 21 smaller cases' barriers by 1.2 kJ/mol (1.4%) on average, and by at most 4. The forces leave out the grid's response. Adding it, on a finer grid, moved 34 structures' free energies by 0.3 kJ/mol on average (0.4% of a typical barrier), and by at most 3.", "separate_reactants": {"about": "The zero of every level is the cluster alone at 1 mol/L, and the etchant together with its waters at 1 mol/L, each in the continuum.", "cluster": {"centre": "B5", "centre's_charge": 0.74, "centre's_neighbours": [{"atoms": "B5–N4", "group": "NH(B), which leaves", "length_ang": 1.448, "bond_order": 0.99, "charge": -0.86, "hydrogen_bonds_accepted": 0}, {"atoms": "B5–N6", "group": "NH₂", "length_ang": 1.434, "bond_order": 1.1, "charge": -0.85, "hydrogen_bonds_accepted": 0, "angle_from_the_leaving_atom": 119}, {"atoms": "B5–N7", "group": "NH₂", "length_ang": 1.436, "bond_order": 1.08, "charge": -0.86, "hydrogen_bonds_accepted": 0, "angle_from_the_leaving_atom": 122}], "highest_filled_eV": -8.926, "lowest_empty_eV": 0.605}, "etchant_with_its_waters": {"molecules": "HF + 3 H₂O", "highest_filled_eV": -11.694}}, "mechanism": "associative: the centre takes a new group, and the bond breaks afterwards", "lowest_path_found": [{"point": "the reactants' complex", "molecules": "B₂H₁₀N₅⁺ + F⁻ + 3 H₂O", "free_energy_at_25_C_kJ_per_mol": {"ωB97M-V": 7.9, "PBE0-D3(BJ)": 3.5, "r²SCAN-D4": 0.0, "LC-ωPBE-D3(BJ)": 5.8, "CCSD(T)": 14.2, "ωB97M-V in C-PCM": 22.5}, "energy_without_thermal_terms_by_ωB97M-V_kJ_per_mol": -62.4, "centre": "B5", "centre's_charge": 0.79, "centre's_neighbours": [{"atoms": "B5–N4", "group": "NH(B), which leaves", "length_ang": 1.417, "bond_order": 1.08, "charge": -0.84, "hydrogen_bonds_accepted": 0}, {"atoms": "B5–N6", "group": "NH₃", "length_ang": 1.534, "bond_order": 0.78, "charge": -0.68, "hydrogen_bonds_accepted": 0, "angle_from_the_leaving_atom": 116}, {"atoms": "B5–N7", "group": "NH₂", "length_ang": 1.401, "bond_order": 1.22, "charge": -0.81, "hydrogen_bonds_accepted": 0, "angle_from_the_leaving_atom": 128}]}, {"point": "saddle 1", "what": "Between the two ends of its descents, B5–F8 forms.", "unstable_mode_per_cm": "218i", "that_mode_mostly_changes": ["B5–F8"], "free_energy_at_25_C_kJ_per_mol": {"ωB97M-V": 35.2, "PBE0-D3(BJ)": 39.3, "r²SCAN-D4": 31.3, "LC-ωPBE-D3(BJ)": 37.0, "CCSD(T)": 43.2, "ωB97M-V in C-PCM": 47.7}, "energy_without_thermal_terms_by_ωB97M-V_kJ_per_mol": -34.6, "centre": "B5", "centre's_charge": 0.78, "centre's_neighbours": [{"atoms": "B5–N4", "group": "NH(B), which leaves", "length_ang": 1.44, "bond_order": 1.02, "charge": -0.84, "hydrogen_bonds_accepted": 0}, {"atoms": "B5–N6", "group": "NH₂", "length_ang": 1.433, "bond_order": 1.11, "charge": -0.84, "hydrogen_bonds_accepted": 0, "angle_from_the_leaving_atom": 125}, {"atoms": "B5–N7", "group": "NH₃", "length_ang": 1.56, "bond_order": 0.73, "charge": -0.64, "hydrogen_bonds_accepted": 0, "angle_from_the_leaving_atom": 114}, {"atoms": "B5–F8", "group": "F", "length_ang": 2.03, "bond_order": 0.24, "charge": -0.65, "hydrogen_bonds_accepted": 2, "angle_from_the_leaving_atom": 102}]}, {"point": "intermediate 1", "what": "an adduct", "molecules": "B₂H₁₀N₅F + 3 H₂O", "free_energy_at_25_C_kJ_per_mol": {"ωB97M-V": -11.4, "PBE0-D3(BJ)": -14.5, "r²SCAN-D4": -16.3, "LC-ωPBE-D3(BJ)": -14.1, "CCSD(T)": -10.2, "ωB97M-V in C-PCM": -9.7}, "energy_without_thermal_terms_by_ωB97M-V_kJ_per_mol": -83.8, "centre": "B5", "centre's_charge": 0.84, "centre's_neighbours": [{"atoms": "B5–N4", "group": "NH(B), which leaves", "length_ang": 1.497, "bond_order": 0.86, "charge": -0.87, "hydrogen_bonds_accepted": 0}, {"atoms": "B5–N6", "group": "NH₃", "length_ang": 1.625, "bond_order": 0.62, "charge": -0.67, "hydrogen_bonds_accepted": 0, "angle_from_the_leaving_atom": 111}, {"atoms": "B5–N7", "group": "NH₂", "length_ang": 1.515, "bond_order": 0.88, "charge": -0.85, "hydrogen_bonds_accepted": 1, "angle_from_the_leaving_atom": 112}, {"atoms": "B5–F8", "group": "F", "length_ang": 1.464, "bond_order": 0.68, "charge": -0.53, "hydrogen_bonds_accepted": 0, "angle_from_the_leaving_atom": 111}]}, {"point": "saddle 2", "what": "Between the two ends of its descents, H16 moves from O9 to N4.", "unstable_mode_per_cm": "963i", "that_mode_mostly_changes": ["O9–H16", "N4–H16"], "free_energy_at_25_C_kJ_per_mol": {"ωB97M-V": 25.6, "PBE0-D3(BJ)": 17.5, "r²SCAN-D4": 11.3, "LC-ωPBE-D3(BJ)": 18.3, "CCSD(T)": 29.5, "ωB97M-V in C-PCM": 32.0}, "energy_without_thermal_terms_by_ωB97M-V_kJ_per_mol": -39.2, "note": "By ωB97M-V, with the thermal terms, it lies under a neighbouring minimum, and so is no barrier from that side.", "centre": "B5", "centre's_charge": 0.86, "centre's_neighbours": [{"atoms": "B5–N4", "group": "NH₂(B), which leaves", "length_ang": 1.555, "bond_order": 0.74, "charge": -0.79, "hydrogen_bonds_accepted": 0}, {"atoms": "B5–N6", "group": "NH₃", "length_ang": 1.599, "bond_order": 0.67, "charge": -0.66, "hydrogen_bonds_accepted": 0, "angle_from_the_leaving_atom": 108}, {"atoms": "B5–N7", "group": "NH₂", "length_ang": 1.502, "bond_order": 0.9, "charge": -0.86, "hydrogen_bonds_accepted": 1, "angle_from_the_leaving_atom": 114}, {"atoms": "B5–F8", "group": "F", "length_ang": 1.452, "bond_order": 0.7, "charge": -0.52, "hydrogen_bonds_accepted": 0, "angle_from_the_leaving_atom": 108}], "other_changing_bonds": [{"atoms": "N4–H16", "length_ang": 1.244, "bond_order": 0.46}, {"atoms": "O9–H16", "length_ang": 1.281, "bond_order": 0.38}]}, {"point": "intermediate 2", "what": "an adduct", "molecules": "B₂H₁₁N₅F⁺ + OH⁻ + 2 H₂O", "free_energy_at_25_C_kJ_per_mol": {"ωB97M-V": 29.7, "PBE0-D3(BJ)": 23.6, "r²SCAN-D4": 19.2, "LC-ωPBE-D3(BJ)": 23.2, "CCSD(T)": 33.7, "ωB97M-V in C-PCM": 40.5}, "energy_without_thermal_terms_by_ωB97M-V_kJ_per_mol": -44.1, "centre": "B5", "centre's_charge": 0.87, "centre's_neighbours": [{"atoms": "B5–N4", "group": "NH₂(B), which leaves", "length_ang": 1.584, "bond_order": 0.69, "charge": -0.73, "hydrogen_bonds_accepted": 0}, {"atoms": "B5–N6", "group": "NH₂", "length_ang": 1.496, "bond_order": 0.93, "charge": -0.86, "hydrogen_bonds_accepted": 1, "angle_from_the_leaving_atom": 111}, {"atoms": "B5–N7", "group": "NH₃", "length_ang": 1.588, "bond_order": 0.68, "charge": -0.67, "hydrogen_bonds_accepted": 0, "angle_from_the_leaving_atom": 109}, {"atoms": "B5–F8", "group": "F", "length_ang": 1.438, "bond_order": 0.72, "charge": -0.51, "hydrogen_bonds_accepted": 0, "angle_from_the_leaving_atom": 107}]}, {"point": "saddle 3", "what": "Between the two ends of its descents, H25 moves from N7 to O10.", "unstable_mode_per_cm": "890i", "that_mode_mostly_changes": ["O10–H25", "N7–H25"], "free_energy_at_25_C_kJ_per_mol": {"ωB97M-V": 23.0, "PBE0-D3(BJ)": 15.1, "r²SCAN-D4": 9.4, "LC-ωPBE-D3(BJ)": 16.1, "CCSD(T)": 27.5, "ωB97M-V in C-PCM": 30.3}, "energy_without_thermal_terms_by_ωB97M-V_kJ_per_mol": -38.6, "note": "By ωB97M-V, with the thermal terms, it lies under a neighbouring minimum, and so is no barrier from that side.", "centre": "B5", "centre's_charge": 0.86, "centre's_neighbours": [{"atoms": "B5–N4", "group": "NH₂(B), which leaves", "length_ang": 1.609, "bond_order": 0.64, "charge": -0.71, "hydrogen_bonds_accepted": 0}, {"atoms": "B5–N6", "group": "NH₂", "length_ang": 1.504, "bond_order": 0.91, "charge": -0.86, "hydrogen_bonds_accepted": 1, "angle_from_the_leaving_atom": 109}, {"atoms": "B5–N7", "group": "NH₃", "length_ang": 1.55, "bond_order": 0.76, "charge": -0.75, "hydrogen_bonds_accepted": 0, "angle_from_the_leaving_atom": 110}, {"atoms": "B5–F8", "group": "F", "length_ang": 1.447, "bond_order": 0.7, "charge": -0.52, "hydrogen_bonds_accepted": 0, "angle_from_the_leaving_atom": 105}], "other_changing_bonds": [{"atoms": "N7–H25", "length_ang": 1.239, "bond_order": 0.48}, {"atoms": "O10–H25", "length_ang": 1.28, "bond_order": 0.38}]}, {"point": "intermediate 3", "what": "an adduct", "molecules": "B₂H₁₀N₅F + 3 H₂O", "free_energy_at_25_C_kJ_per_mol": {"ωB97M-V": 10.3, "PBE0-D3(BJ)": 7.2, "r²SCAN-D4": 4.4, "LC-ωPBE-D3(BJ)": 7.0, "CCSD(T)": 13.3, "ωB97M-V in C-PCM": 14.9}, "energy_without_thermal_terms_by_ωB97M-V_kJ_per_mol": -60.2, "centre": "B5", "centre's_charge": 0.84, "centre's_neighbours": [{"atoms": "B5–N4", "group": "NH₂(B), which leaves", "length_ang": 1.623, "bond_order": 0.62, "charge": -0.71, "hydrogen_bonds_accepted": 0}, {"atoms": "B5–N6", "group": "NH₂", "length_ang": 1.515, "bond_order": 0.86, "charge": -0.85, "hydrogen_bonds_accepted": 1, "angle_from_the_leaving_atom": 110}, {"atoms": "B5–N7", "group": "NH₂", "length_ang": 1.517, "bond_order": 0.87, "charge": -0.85, "hydrogen_bonds_accepted": 1, "angle_from_the_leaving_atom": 108}, {"atoms": "B5–F8", "group": "F", "length_ang": 1.464, "bond_order": 0.68, "charge": -0.53, "hydrogen_bonds_accepted": 0, "angle_from_the_leaving_atom": 103}]}, {"point": "saddle 4", "what": "Between the two ends of its descents, B5–N4 breaks.", "unstable_mode_per_cm": "240i", "that_mode_mostly_changes": ["N4–B5"], "free_energy_at_25_C_kJ_per_mol": {"ωB97M-V": 27.4, "PBE0-D3(BJ)": 27.7, "r²SCAN-D4": 23.5, "LC-ωPBE-D3(BJ)": 30.6, "CCSD(T)": 30.5, "ωB97M-V in C-PCM": 35.3}, "energy_without_thermal_terms_by_ωB97M-V_kJ_per_mol": -33.3, "centre": "B5", "centre's_charge": 0.88, "centre's_neighbours": [{"atoms": "B5–N4", "group": "NH₂(B), which leaves", "length_ang": 2.179, "bond_order": 0.24, "charge": -0.79, "hydrogen_bonds_accepted": 0}, {"atoms": "B5–N6", "group": "NH₂", "length_ang": 1.459, "bond_order": 0.97, "charge": -0.85, "hydrogen_bonds_accepted": 1, "angle_from_the_leaving_atom": 103}, {"atoms": "B5–N7", "group": "NH₂", "length_ang": 1.451, "bond_order": 0.99, "charge": -0.86, "hydrogen_bonds_accepted": 1, "angle_from_the_leaving_atom": 104}, {"atoms": "B5–F8", "group": "F", "length_ang": 1.39, "bond_order": 0.79, "charge": -0.47, "hydrogen_bonds_accepted": 0, "angle_from_the_leaving_atom": 93}]}, {"point": "the products' complex", "molecules": "BH₆N₂OF + BH₆N₃ + 2 H₂O", "free_energy_at_25_C_kJ_per_mol": {"ωB97M-V": -45.9, "PBE0-D3(BJ)": -48.5, "r²SCAN-D4": -52.8, "LC-ωPBE-D3(BJ)": -48.5, "CCSD(T)": -42.4, "ωB97M-V in C-PCM": -42.1}, "energy_without_thermal_terms_by_ωB97M-V_kJ_per_mol": -115.7, "centre": "B5", "centre's_charge": 0.91, "centre's_neighbours": [{"atoms": "B5–N4", "group": "NH₂(B), which leaves", "length_ang": 3.896, "bond_order": 0, "charge": -0.85, "hydrogen_bonds_accepted": 1}, {"atoms": "B5–N6", "group": "NH₂", "length_ang": 1.512, "bond_order": 0.85, "charge": -0.88, "hydrogen_bonds_accepted": 1}, {"atoms": "B5–N7", "group": "NH₃", "length_ang": 1.622, "bond_order": 0.6, "charge": -0.68, "hydrogen_bonds_accepted": 0}, {"atoms": "B5–F8", "group": "F", "length_ang": 1.455, "bond_order": 0.68, "charge": -0.54, "hydrogen_bonds_accepted": 0}, {"atoms": "B5–O11", "group": "OH", "length_ang": 1.432, "bond_order": 0.88, "charge": -0.82, "hydrogen_bonds_accepted": 0}], "imaginary_modes_counted_as_real_per_cm": ["4i"]}], "ways_into_side_wells": [{"from": "the reactants' complex", "to": "an adduct", "point": "saddle 5", "what": "Between the two ends of its descents, B5–O11 forms.", "unstable_mode_per_cm": "235i", "that_mode_mostly_changes": ["B5–O11"], "free_energy_at_25_C_kJ_per_mol": {"ωB97M-V": 42.2, "PBE0-D3(BJ)": 42.2, "r²SCAN-D4": 37.4, "LC-ωPBE-D3(BJ)": 40.8, "CCSD(T)": 50.3, "ωB97M-V in C-PCM": 51.3}, "energy_without_thermal_terms_by_ωB97M-V_kJ_per_mol": -29.5, "centre": "B5", "centre's_charge": 0.77, "centre's_neighbours": [{"atoms": "B5–N4", "group": "NH(B), which leaves", "length_ang": 1.45, "bond_order": 0.98, "charge": -0.85, "hydrogen_bonds_accepted": 0}, {"atoms": "B5–N6", "group": "NH₃", "length_ang": 1.569, "bond_order": 0.72, "charge": -0.65, "hydrogen_bonds_accepted": 0, "angle_from_the_leaving_atom": 113}, {"atoms": "B5–N7", "group": "NH₂", "length_ang": 1.442, "bond_order": 1.08, "charge": -0.85, "hydrogen_bonds_accepted": 0, "angle_from_the_leaving_atom": 123}, {"atoms": "B5–O11", "group": "OH₂", "length_ang": 1.941, "bond_order": 0.32, "charge": -0.7, "hydrogen_bonds_accepted": 0, "angle_from_the_leaving_atom": 102}]}, {"from": "an adduct", "to": "an adduct", "point": "saddle 6", "what": "Between the two ends of its descents, H23 moves from O9 to F8 and H26 moves from O11 to O9.", "unstable_mode_per_cm": "640i", "that_mode_mostly_changes": ["O11–H26", "O9–H26"], "free_energy_at_25_C_kJ_per_mol": {"ωB97M-V": 38.7, "PBE0-D3(BJ)": 31.2, "r²SCAN-D4": 26.3, "LC-ωPBE-D3(BJ)": 30.5, "CCSD(T)": 45.9, "ωB97M-V in C-PCM": 46.6}, "energy_without_thermal_terms_by_ωB97M-V_kJ_per_mol": -26.8, "centre": "B5", "centre's_charge": 0.77, "centre's_neighbours": [{"atoms": "B5–N4", "group": "NH(B), which leaves", "length_ang": 1.501, "bond_order": 0.87, "charge": -0.87, "hydrogen_bonds_accepted": 0}, {"atoms": "B5–N6", "group": "NH₃", "length_ang": 1.628, "bond_order": 0.62, "charge": -0.66, "hydrogen_bonds_accepted": 0, "angle_from_the_leaving_atom": 110}, {"atoms": "B5–N7", "group": "NH₂", "length_ang": 1.497, "bond_order": 0.95, "charge": -0.89, "hydrogen_bonds_accepted": 0, "angle_from_the_leaving_atom": 115}, {"atoms": "B5–O11", "group": "OH", "length_ang": 1.547, "bond_order": 0.67, "charge": -0.68, "hydrogen_bonds_accepted": 1, "angle_from_the_leaving_atom": 109}], "other_changing_bonds": [{"atoms": "F8–H23", "length_ang": 1.333, "bond_order": 0.26}, {"atoms": "O9–H23", "length_ang": 1.073, "bond_order": 0.58}, {"atoms": "O9–H26", "length_ang": 1.176, "bond_order": 0.45}, {"atoms": "O11–H26", "length_ang": 1.246, "bond_order": 0.38}]}], "net_reaction": {"about": "That bond's reaction with the neutral reagent, between separate molecules in the continuum with no explicit water, each at 1 mol/L but for water, which is pure. Against eight measured equilibria, ωB97M-V's net reactions are 28 kJ/mol (109%) too favourable for the four in which HF replaces a borate's OH, and 6 (47%) off on average for the rest. Against the NBS tables (Wagman et al., J. Phys. Chem. Ref. Data 11, Suppl. 2, 1982), ωB97M-V in SMD hydrates a lone HF 14 kJ/mol (43%) too weakly, and a water 4 kJ/mol (16%) too strongly, which by itself makes the side with HF too high.", "smiles": "F + NB(N)NB(N)N >> NB(N)F + NB(N)N", "free_energy_at_25_C_kJ_per_mol": {"ωB97M-V": -70.4, "PBE0-D3(BJ)": -67.3, "r²SCAN-D4": -73.5, "LC-ωPBE-D3(BJ)": -69.7, "CCSD(T)": -65.5, "ωB97M-V in C-PCM": -73.0}, "energy_without_thermal_terms_by_ωB97M-V_kJ_per_mol": -53.1}, "other_saddles_or_held_points": {"about": "These are the structures' own B3LYP-D4 energies, with no thermal terms, above the reactants' complex. None is on the paths above.", "list": [{"between": ["an adduct", "an adduct"], "is_a_saddle": true, "energy_kJ_per_mol": 5.2, "changing_bonds_ang": ["N–H 1.27", "N–H 1.34"]}]}, "starts_in_the_search": 8823, "series": ["B–NHB(NH₂)₂, with NH₂ or OH on the centre, in which what changes is the number of OH groups on the centre", "B(NH₂)₂–NHB(NH₂)₂ with each etchant"], "structures_ang": {"the separate cluster": ["N 0.406 -1.897 -0.592", "B -0.606 -0.896 -0.780", "N -1.677 -1.149 -1.700", "N -0.574 0.367 -0.072", "B 0.423 1.013 0.757", "N 0.056 2.185 1.498", "N 1.764 0.510 0.863", "H 0.322 -2.810 -1.028", "H 1.022 -1.903 0.212", "H -2.373 -0.453 -1.943", "H -1.787 -2.027 -2.196", "H -1.427 0.912 -0.179", "H -0.893 2.539 1.538", "H 0.712 2.712 2.063", "H 2.472 1.025 1.376", "H 2.160 -0.128 0.183"], "the reactants' complex": ["N 1.720 -0.218 2.071", "B 0.337 0.030 1.738", "N -0.698 -0.578 2.499", "N 0.064 0.847 0.566", "B -1.143 1.322 -0.005", "N -1.040 1.830 -1.449", "N -2.414 1.352 0.585", "F -0.295 -0.199 -2.857", "O 2.290 -0.035 -2.195", "O 2.091 -2.064 -0.179", "O -0.537 -2.165 -1.153", "H 2.429 0.460 1.801", "H 1.952 -0.669 2.953", "H -1.656 -0.670 2.182", "H -0.488 -1.166 3.299", "H 0.893 1.020 0.000", "H -0.759 1.008 -2.095", "H -1.909 2.242 -1.806", "H -2.594 1.108 1.552", "H -3.232 1.706 0.099", "H -0.487 -1.414 -1.808", "H 2.341 -0.717 -1.492", "H 1.345 -0.074 -2.484", "H 1.156 -2.171 -0.475", "H 2.023 -1.506 0.630", "H -1.083 -1.823 -0.429", "H -0.305 2.541 -1.550"], "saddle 1": ["N -1.676 -0.899 -2.020", "B -1.275 0.316 -1.340", "N -1.226 1.539 -2.073", "N -0.859 0.305 0.044", "B -0.422 -0.758 0.911", "N -0.860 -2.120 0.828", "N -0.066 -0.299 2.358", "F 1.554 -0.884 0.463", "O 1.156 -1.829 -2.003", "O 2.349 1.485 -0.125", "O 1.112 2.321 2.164", "H -2.158 -1.629 -1.502", "H -2.075 -0.809 -2.951", "H -1.554 1.627 -3.029", "H -0.854 2.401 -1.688", "H -0.586 1.229 0.373", "H -1.022 -2.540 -0.080", "H -0.428 -2.794 1.454", "H -0.911 -0.234 2.939", "H 0.566 -0.962 2.819", "H 2.044 0.545 0.051", "H 0.211 -1.596 -2.131", "H 1.345 -1.506 -1.087", "H 1.614 2.127 1.332", "H 1.843 1.771 -0.900", "H 1.786 2.555 2.820", "H 0.394 0.637 2.373"], "intermediate 1": ["N -1.032 2.464 0.607", "B -1.261 1.063 0.791", "N -1.598 0.578 2.129", "N -1.077 0.126 -0.271", "B -0.367 0.326 -1.574", "N 1.181 0.751 -1.322", "N -0.352 -0.934 -2.415", "F -0.888 1.493 -2.287", "O 2.263 -1.193 0.596", "O 0.790 -2.937 -0.962", "O 0.942 -0.343 2.919", "H -0.894 2.871 -0.312", "H -1.227 3.148 1.330", "H -1.999 1.239 2.791", "H -2.085 -0.315 2.191", "H -1.200 -0.849 -0.011", "H 1.654 0.079 -0.688", "H 1.726 0.813 -2.188", "H 0.346 -2.216 -1.526", "H -1.301 -1.244 -2.631", "H 0.123 -0.811 -3.312", "H 1.766 -0.925 1.403", "H 0.062 -3.405 -0.528", "H 1.234 1.670 -0.871", "H 1.714 -1.883 0.154", "H 0.047 0.035 2.689", "H 1.435 0.400 3.299"], "saddle 2": ["N -1.062 2.938 1.039", "B -1.106 1.648 0.451", "N -2.279 1.127 -0.148", "N 0.125 0.791 0.484", "B 0.884 0.569 -0.854", "N 2.155 -0.356 -0.560", "N 0.050 -0.079 -1.922", "F 1.466 1.835 -1.262", "O -0.494 -1.432 1.509", "O 1.564 -2.862 0.801", "O -1.515 -2.173 -0.910", "H -0.216 3.337 1.431", "H -1.868 3.553 1.090", "H -3.151 1.645 -0.183", "H -2.354 0.169 -0.471", "H -0.189 -0.295 1.005", "H 1.927 -1.282 -0.143", "H 2.806 0.107 0.084", "H -0.937 -1.488 -1.349", "H 0.597 -0.294 -2.757", "H -0.714 0.527 -2.225", "H 2.201 -2.954 1.525", "H 0.791 1.208 1.142", "H 0.774 -2.374 1.199", "H 2.680 -0.533 -1.423", "H -0.835 -1.308 2.406", "H -1.300 -2.026 0.042"], "intermediate 2": ["N 2.760 0.302 1.726", "B 1.886 -0.024 0.669", "N 2.311 -0.381 -0.628", "N 0.388 0.012 0.934", "B -0.394 1.300 0.444", "N -1.817 1.259 0.904", "N -0.342 1.374 -1.142", "F 0.353 2.443 0.895", "O -3.152 -1.131 0.163", "O -0.352 -1.166 -2.389", "O -0.746 -2.228 -0.119", "H 3.770 0.298 1.628", "H 2.436 0.601 2.640", "H 1.685 -0.714 -1.353", "H 3.293 -0.428 -0.881", "H 0.227 -0.048 1.945", "H -2.345 2.082 0.609", "H -2.763 -0.249 0.403", "H -0.061 -0.879 0.534", "H 0.564 1.730 -1.465", "H -1.054 2.020 -1.496", "H -2.330 -1.689 0.073", "H -1.093 -1.386 -2.971", "H -1.890 1.217 1.923", "H -0.482 0.453 -1.622", "H -0.337 -3.081 0.085", "H -0.515 -1.689 -1.509"], "saddle 3": ["N 2.781 0.366 1.698", "B 1.895 -0.019 0.672", "N 2.293 -0.458 -0.605", "N 0.399 0.039 0.963", "B -0.407 1.316 0.406", "N -1.832 1.236 0.881", "N -0.331 1.342 -1.142", "F 0.317 2.457 0.922", "O -3.206 -1.129 0.308", "O -0.272 -0.895 -2.292", "O -0.777 -2.407 -0.266", "H 3.789 0.368 1.583", "H 2.469 0.699 2.604", "H 1.639 -0.747 -1.328", "H 3.268 -0.515 -0.879", "H 0.247 0.019 1.977", "H -2.398 2.004 0.514", "H -2.730 -0.269 0.498", "H -0.051 -0.824 0.605", "H 0.535 1.790 -1.453", "H -1.092 1.908 -1.527", "H -2.470 -1.747 0.122", "H -0.934 -0.923 -2.998", "H -1.899 1.293 1.900", "H -0.358 0.245 -1.717", "H -0.297 -3.246 -0.317", "H -0.580 -1.903 -1.130"], "intermediate 3": ["N -1.723 2.606 1.261", "B -1.436 1.268 0.922", "N -2.400 0.240 0.877", "N 0.003 0.904 0.593", "B 0.413 0.854 -0.976", "N -0.401 -0.208 -1.688", "N 1.903 0.585 -1.063", "F 0.079 2.198 -1.449", "O 2.967 -1.408 0.450", "O -0.917 -2.527 -0.384", "O 0.593 -1.808 1.807", "H -2.659 2.932 1.477", "H -1.023 3.340 1.257", "H -2.179 -0.723 0.652", "H -3.381 0.402 1.078", "H 1.488 -1.746 1.397", "H -1.358 0.105 -1.864", "H -0.002 -0.422 -2.604", "H 2.446 1.395 -0.754", "H 2.190 0.411 -2.029", "H 0.636 1.573 1.044", "H 2.564 -0.691 -0.150", "H 3.175 -2.147 -0.141", "H -0.678 -1.686 -0.909", "H -0.557 -3.265 -0.897", "H 0.229 -0.015 1.012", "H 0.031 -2.168 1.080"], "saddle 4": ["N -1.161 1.682 -2.303", "B 0.016 1.769 -1.518", "N 1.310 1.474 -2.085", "N -0.081 2.053 -0.086", "B -0.172 0.244 1.125", "N -1.218 -0.542 0.478", "N 1.194 -0.244 1.143", "F -0.572 0.945 2.256", "O -1.756 -2.770 2.101", "O 1.620 -1.378 -1.860", "O 0.974 -2.528 2.869", "H -2.090 1.822 -1.921", "H -1.156 1.419 -3.283", "H 1.428 1.544 -3.093", "H 2.142 1.795 -1.595", "H -0.930 2.532 0.208", "H -0.954 -0.966 -0.411", "H -2.105 -0.056 0.356", "H 1.890 0.397 1.520", "H 1.533 -0.652 0.271", "H 0.725 2.520 0.328", "H -2.378 -2.486 2.788", "H -1.611 -1.959 1.533", "H 0.730 -1.760 -1.894", "H 1.475 -0.402 -1.942", "H 1.121 -1.730 2.299", "H 0.025 -2.725 2.716"], "the products' complex": ["N 2.454 -1.364 1.084", "B 2.291 -0.038 0.592", "N 2.165 1.075 1.510", "N 2.141 0.197 -0.827", "B -1.486 -1.211 -1.028", "N -1.187 -1.280 0.453", "N -2.700 -0.157 -1.244", "F -2.040 -2.448 -1.558", "O -1.618 2.512 -0.553", "O -0.716 1.162 1.599", "O -0.382 -0.820 -1.851", "H 2.458 -2.179 0.482", "H 2.525 -1.584 2.071", "H 2.461 0.948 2.475", "H 2.399 2.008 1.178", "H -1.222 2.089 0.258", "H 0.368 -0.407 -1.371", "H -0.335 -1.812 0.640", "H -2.393 0.810 -1.031", "H -3.516 -0.364 -0.659", "H -3.018 -0.168 -2.218", "H 2.246 1.146 -1.177", "H -0.871 2.646 -1.154", "H 0.271 1.195 1.627", "H -0.907 0.252 1.198", "H 2.548 -0.475 -1.473", "H -1.936 -1.734 0.979"], "saddle 5": ["N -0.549 0.270 2.835", "B 0.343 -0.290 1.838", "N 0.904 -1.584 2.056", "N 0.578 0.465 0.632", "B 1.294 0.111 -0.577", "N 1.144 1.174 -1.722", "N 2.593 -0.516 -0.557", "F -2.295 -0.484 -1.191", "O -1.608 1.908 -1.856", "O -3.015 -0.418 1.365", "O 0.110 -1.205 -1.373", "H -0.592 -0.151 3.759", "H -0.663 1.280 2.885", "H 0.695 -2.118 2.894", "H 1.326 -2.145 1.326", "H -2.207 -0.196 1.881", "H 1.486 0.823 -2.624", "H 1.700 2.008 -1.502", "H 2.853 -1.106 0.226", "H 2.992 -0.864 -1.426", "H -0.029 1.277 0.544", "H -1.966 2.106 -2.734", "H -1.955 0.998 -1.625", "H 0.154 1.482 -1.853", "H -2.720 -0.437 0.420", "H -0.870 -0.938 -1.328", "H 0.294 -1.452 -2.293"], "saddle 6": ["N -0.655 0.182 2.778", "B 0.341 -0.253 1.807", "N 1.032 -1.488 2.019", "N 0.541 0.516 0.614", "B 1.130 0.042 -0.683", "N 0.170 -1.085 -1.357", "N 2.501 -0.549 -0.564", "F -2.416 0.067 -1.378", "O -1.211 2.062 -1.960", "O -2.957 -0.634 1.163", "O 1.026 1.170 -1.736", "H -0.636 -0.216 3.714", "H -0.893 1.170 2.813", "H 0.973 -2.016 2.882", "H 1.764 -1.787 1.383", "H -2.190 -0.380 1.728", "H 0.160 -1.919 -0.763", "H 0.484 -1.382 -2.286", "H 3.148 0.030 -0.030", "H 2.946 -0.784 -1.451", "H -0.094 1.304 0.516", "H -1.395 2.295 -2.885", "H -1.806 1.203 -1.718", "H -0.811 -0.753 -1.435", "H -2.719 -0.349 0.249", "H -0.101 1.682 -1.877", "H 1.669 1.870 -1.543"]}, "run_times": ["search by a learned potential (OrbMol-v2) plus a model of solvation (27 atoms): 820 s on 32 vCPUs (AMD EPYC).", "convergence of saddles, with the descents to their ends, by B3LYP-D4 in C-PCM water, in PySCF, 7 runs (27 atoms): 428 to 789 s each on 8 vCPUs (AMD EPYC, Intel Xeon).", "relaxation of the lowest candidates by B3LYP-D4 in C-PCM water, in PySCF, 7 runs (27 atoms): 38 to 509 s each on 8 vCPUs (AMD EPYC, Intel Xeon).", "vibrations by B3LYP-D4 in C-PCM water, in PySCF, 11 runs (27 atoms): 591 to 1,507 s each on 16 vCPUs (AMD EPYC, Intel Xeon).", "def2-TZVPD single points in PySCF, in four functionals in SMD water, and in ωB97M-V also in C-PCM and a vacuum, 17 runs (2 to 27 atoms): 11 to 1,026 s each on 4 vCPUs (AMD EPYC, Intel Xeon).", "search by a learned potential (OrbMol-v2) plus a model of solvation, 3 runs (11 to 16 atoms): 125 to 238 s each on 16 vCPUs (AMD EPYC).", "relaxation of the lowest candidates by B3LYP-D4 in C-PCM water, in PySCF, 9 runs (2 to 16 atoms): 12 to 117 s each on 4 vCPUs (AMD EPYC, Intel Xeon).", "vibrations by B3LYP-D4 in C-PCM water, in PySCF, 6 runs (2 to 16 atoms): 7 to 451 s each on 4 vCPUs (AMD EPYC, Intel Xeon).", "search by a learned potential (OrbMol-v2) plus a model of solvation, 3 runs (2 to 10 atoms): 11 to 273 s each on 4 vCPUs (AMD EPYC)."]}